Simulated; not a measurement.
{"formula": "MgCuBi", "space_group": "F-43m", "property": "Seebeck coefficient against doping and temperature", "of": {"carriers": "holes"}, "method": {"name": "Boltzmann equation at a constant relaxation time, on HSE06's bands with spin–orbit coupling, as our own script fitted them to its levels and r²SCAN's", "program": "The DFT code and BoltzTraP2 26.3.1", "known_error": "In our tests on five undoped semimetals at 300 K, it had the wrong sign in two, and missed the measured coefficients by 8 to 79 μV/K, while it gave another, Fe₂VAl, a false gap of about 1 eV. In later tests with the DFT code on ScAs and WSi₂, whose bands overlap by over 1 eV, it had the right signs, and missed their small coefficients by up to 7 μV/K. Our only test on a doped crystal whose bands overlap by over 0.1 eV in r²SCAN was Cu₃SbSe₄, which is really a semiconductor, and there it missed measured coefficients by up to 370 μV/K."}, "notes": ["Each mass is that of one parabolic band with as many holes and the same conductivity or Seebeck coefficient. Those are of the holes alone, and count the undoped crystal's own among them.", "While one sign of carrier conducts, the coefficient depends on how the relaxation time changes with energy, and not on its length. The second set of values has scattering in proportion to the density of states, which in doped crystals missed measurements by more, nearly always falling short, and sometimes had the wrong sign. Among undoped semimetals it had the measured sign in CoSi, NbP, NbAs, TaAs and ScAs, but on r²SCAN's bands not in Fe₂VAl.", "Doping only moves the Fermi level in the static crystal's bands, which is crude at 10²¹ per cm³. Phonon drag and polarons are left out, and whether the crystal can be so doped or so heated isn't calculated."], "caution": "Some of these results are doubtful; see the notes after them.", "structure": {"cell": {"a": 6.36}, "sites": [["Mg", "4a", 0, 0, 0], ["Cu", "4c", 0.25, 0.25, 0.25], ["Bi", "4b", 0.5, 0.5, 0.5]], "relaxed_in": "r²SCAN", "starting_structure": "a calculated one from the Materials Project"}, "values": {"net_doping_per_cm3": [1e+18, 1e+19, 1e+20, 1e+21], "seebeck_coefficient_microvolt_per_K": {"300 K": [-3, -3, -2, 0], "600 K": [-5, -5, -5, -1], "900 K": [-8, -8, -7, -1]}, "seebeck_coefficient_with_scattering_by_density_of_states_microvolt_per_K": {"300 K": [-2, -2, -2, -1], "600 K": [-4, -4, -4, -3], "900 K": [-6, -6, -6, -6]}, "conductivity_over_relaxation_time_1e18_per_ohm_m_s": {"300 K": [220, 220, 220, 210], "600 K": [220, 220, 220, 210], "900 K": [220, 220, 220, 220]}, "undoped_seebeck_coefficient_microvolt_per_K": {"300 K": -3, "600 K": -5, "900 K": -8}, "undoped_seebeck_coefficient_with_scattering_by_density_of_states_microvolt_per_K": {"300 K": -2, "600 K": -4, "900 K": -6}, "undoped_conductivity_over_relaxation_time_1e18_per_ohm_m_s": {"300 K": 220, "600 K": 220, "900 K": 220}, "undoped_carriers_of_each_sign_per_cm3": {"300 K": 1.3e+21, "600 K": 1.3e+21, "900 K": 1.3e+21}, "fermi_level_below_the_valence_band_top_eV": {"300 K": [1.09, 1.09, 1.11, 1.25], "600 K": [1.09, 1.09, 1.11, 1.25], "900 K": [1.09, 1.09, 1.11, 1.25]}, "conductivity_mass_in_electron_masses": {"300 K": [0.37, 0.37, 0.37, 0.39], "600 K": [0.37, 0.37, 0.37, 0.39], "900 K": [0.37, 0.37, 0.37, 0.4]}, "seebeck_mass_in_electron_masses": {"300 K": [0.53, 0.53, 0.53, 0.57], "600 K": [0.53, 0.53, 0.53, 0.58], "900 K": [0.53, 0.53, 0.54, 0.6]}, "overlap_of_these_bands_eV": 1.8}, "ground_state": {"method": "r²SCAN", "program": "dft", "energy_above_hull_meV_per_atom": 29, "magnetic_order": "none"}, "notes_on_the_results": {"notes": ["The bands are r²SCAN's, corrected by a fit to HSE06's own levels at 58 k-points. Near the edges the fit misses a point that is left out of it by about 3 meV, on average.", "The bands have an overlap of 1.80 eV, against an overlap of 1.55 eV in r²SCAN with spin–orbit coupling. A narrow gap or an overlap can change much with the method, and these results with it.", "Within 0.3 eV of their top, the valence bands have maxima at Γ (one valley).", "BoltzTraP2 interpolated the bands from 688 k-points that symmetry leaves distinct, and misses further points in and around the overlap by about 2 meV.", "If the real crystal has a gap, even HSE06 may leave it too narrow or closed, since the structure was relaxed without one, which can move the bonds that set it.", "The undoped crystal's own electrons and holes change the coefficient by 10 μV/K or more up to 10²¹ per cm³ at 300 K, up to 10²¹ at 600 K and up to 10²¹ at 900 K, and the second set's often at heavier doping and lower temperature too. Those values, of which some even have their sign reversed, hang on the overlap, and on giving electrons and holes the same relaxation time.", "The undoped values hang on the overlap, and the coefficient above all on the assumption that electrons and holes have the same relaxation time.", "No doping that was calculated gives the coefficient the carriers' own sign, so they have no power factor."]}, "run_times": {"this_property": ["r²SCAN+SOC single point with band energies, 4 runs (3 atoms, 9×9×9 k-mesh): from 15 s (bands at 6 k-points) to 31 s (bands at 35 k-points) on 4 vCPUs, summing to 88 s.", "r²SCAN+SOC single point with band energies, 3 runs (3 atoms, 9×9×9 k-mesh): from 12 s (bands at 184 k-points) to 17 s (bands at 245 k-points) on 16 vCPUs (AMD EPYC), summing to 44 s.", "Gaussian-process model of a hybrid's correction to the bands, 3 runs: 1 to 2 s each on 4 vCPUs (AMD EPYC), summing to 5 s.", "HSE06+SOC single point with band energies, 2 runs (3 atoms, 5×5×5 k-mesh, light settings): 3.3 min (bands at 20 k-points) and 3.7 min (bands at 28 k-points) on 16 vCPUs (AMD EPYC).", "BoltzTraP2, band interpolation and Boltzmann transport (3 atoms, 10 bands, 688 irreducible k-points): 38 s on 4 vCPUs (AMD EPYC).", "BoltzTraP2, band interpolation and search for valleys (3 atoms, 10 bands, 688 irreducible k-points): 38 s on 4 vCPUs (AMD EPYC).", "Together these used 2.2 vCPU-hours."]}}